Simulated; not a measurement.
{"formula": "C19H16O2", "space_group": "P-1", "property": "effective masses", "method": {"name": "r²SCAN+rVV10 without spin–orbit coupling or phonons, as the bare bands' conductivity masses, averaged over each edge's carriers at 300 K", "program": "The DFT code and BoltzTraP2 26.3.1"}, "notes": ["A carrier's mass is the harmonic mean over directions.", "The distance to the next band is the least at one k-point, among the states within 0.1 eV of the edge.", "Coordinates of k are in the reciprocal axes of the conventional cell.", "The remaining notes are on the crystal's structure and ground state.", "In a crystal of molecules, the gap in r²SCAN+rVV10 was typically 35 to 45% narrower than by G₀W₀ in our tests."], "caution": "Some of these results are doubtful; see the notes after them.", "values": {"electron_mass_mₑ": 4.9, "electron_masses_by_direction_mₑ": {"at 11° from c": 2.4, "at 21° from the normal to the ac plane": 9.6, "at 19° from a": 10}, "electron_density_of_states_mass_mₑ": 7.0, "effective_density_of_conduction_states_at_300_K_per_cm3": 4.6e+20, "conduction_bottom_at": "near k = (0.34, −0.63, 0.03)", "distance_to_the_next_conduction_band_eV": 0.04, "hole_mass_mₑ": 7.6, "hole_masses_by_direction_mₑ": {"at 14° from c": 3.6, "at 16° from the normal to the bc plane": 9.9, "at 28° from [1−10]": 48}, "hole_density_of_states_mass_mₑ": 6.9, "effective_density_of_valence_states_at_300_K_per_cm3": 4.5e+20, "valence_top_at": "zone-boundary point k = (0, 0.5, −0.5)", "distance_to_the_next_valence_band_eV": 0.04}, "structure": {"cell": {"a": 8.571, "b": 8.842, "c": 10.808, "alpha": 110.94, "beta": 100.54, "gamma": 108.73}, "sites": [["C", "2i", 0.0583, 0.2301, 0.3398], ["C", "2i", 0.0533, 0.0547, 0.8645], ["C", "2i", 0.0868, 0.1018, 0.2376], ["C", "2i", 0.1131, 0.8012, 0.6627], ["C", "2i", 0.1566, 0.3525, 0.6755], ["C", "2i", 0.2049, 0.3939, 0.4515], ["C", "2i", 0.2235, 0.0848, 0.8667], ["C", "2i", 0.2188, 0.553, 0.0956], ["C", "2i", 0.2256, 0.4897, 0.1958], ["C", "2i", 0.2531, 0.9568, 0.7659], ["C", "2i", 0.2709, 0.4231, 0.5977], ["C", "2i", 0.2714, 0.8028, 0.0247], ["C", "2i", 0.2707, 0.735, 0.1335], ["C", "2i", 0.2858, 0.2819, 0.6427], ["C", "2i", 0.284, 0.6076, 0.339], ["C", "2i", 0.2958, 0.5463, 0.4467], ["C", "2i", 0.3262, 0.8512, 0.2764], ["C", "2i", 0.333, 0.7894, 0.3777], ["C", "2i", 0.4095, 0.6067, 0.6738], ["H", "2i", 0.0193, 0.2705, 0.6144], ["H", "2i", 0.0281, 0.1519, 0.9432], ["H", "2i", 0.135, 0.7006, 0.5839], ["H", "2i", 0.1451, 0.7307, 0.9396], ["H", "2i", 0.1859, 0.4483, 0.7823], ["H", "2i", 0.2192, 0.1273, 0.2374], ["H", "2i", 0.1745, 0.459, -0.0146], ["H", "2i", 0.192, 0.3495, 0.164], ["H", "2i", 0.2394, 0.1497, 0.5571], ["H", "2i", 0.3021, 0.9449, 0.0697], ["H", "2i", 0.3325, 0.2057, 0.9482], ["H", "2i", 0.3853, 0.9772, 0.7681], ["H", "2i", 0.3664, 0.9929, 0.3094], ["H", "2i", 0.3686, 0.7834, 0.9753], ["H", "2i", 0.3765, 0.8823, 0.4879], ["H", "2i", 0.4048, 0.3256, 0.7268], ["O", "2i", 0.4203, 0.6763, 0.579], ["O", "2i", 0.5035, 0.6929, 0.7951]], "relaxed_in": "r²SCAN+rVV10", "starting_structure": "a measured one from the Crystallography Open Database"}, "ground_state": {"method": "r²SCAN+rVV10", "program": "dft", "energy_above_hull_meV_per_atom": 193, "magnetic_order": "none"}, "notes_on_the_results": {"notes": ["HSE06 puts the conduction bottom at zone-boundary point k = (0.5, 0, 0), so the electrons' masses may differ from these.", "The remaining notes are on the crystal's structure and ground state.", "Its volume ends 7% smaller than in the measured structure from which it began. The calculation leaves out thermal and zero-point expansion."], "on_the_method": {"known_error": "We have no test on crystals of molecules or on bands as narrow as its electrons' and holes', whose masses depend strongly on the functional, and whose real carriers often hop as small polarons."}}, "run_times": {"this_property": ["r²SCAN+rVV10 single point with band energies, 6 runs (74 atoms, 18 k-points): from 12 s (bands at 1 k-point) to 2.2 min (bands at 320 k-points) on 16 vCPUs, summing to 5.7 min.", "BoltzTraP2, band interpolation and Boltzmann transport (74 atoms, 4 bands, 477 irreducible k-points): 4 s on 4 vCPUs (AMD EPYC).", "Together these used 91 vCPU-minutes."]}}